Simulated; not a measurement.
{"formula": "Na3PmDy2Te6", "space_group": "C2/m", "property": "effective masses", "method": {"name": "r²SCAN+rVV10 without spin–orbit coupling or phonons, as the bare bands' conductivity masses, averaged over each edge's carriers at 300 K", "program": "Our DFT code and BoltzTraP2 26.3.1", "known_error": "We have no test with 4f electrons in the core, and in our tests against HSE06 with spin–orbit coupling, r²SCAN's mean masses were 8% off for the electrons of 12 semiconductors and 13% off for the holes of nine, which were mostly too light."}, "notes": ["A carrier's mass is the harmonic mean over directions.", "The distance to the next band is the least at one k-point, among the states within 0.1 eV of the edge.", "Spin–orbit coupling on its heavy atoms can change the masses markedly.", "Real 4f levels, which are left out, can lie within the gap, and then take the place of a band edge.", "Coordinates of k are in the reciprocal axes of the conventional cell.", "The remaining notes are on the crystal's structure and ground state.", "Pm and Dy are calculated as trivalent, with their 4f electrons held in the core, so those moments and levels are left out. Their PAW files are pslibrary's, regenerated with an added f projector that was set by agreement with VASP.", "The gap in r²SCAN+rVV10 is typically 20 to 30% too narrow, by our tests.", "With spin–orbit coupling a gap in r²SCAN+rVV10 is usually too narrow, so it needn't be nearer the real one than the gap without.", "The ground state's values with spin–orbit coupling are our DFT code's without it, plus the changes that VASP finds in r²SCAN, since our DFT code can't add it with our PAW files that hold 4f electrons in the core."], "caution": "The crystal's structure or ground state is in some doubt; see the notes after the results.", "values": {"electron_mass_mₑ": 0.45, "electron_masses_by_direction_mₑ": {"along a": 0.39, "along b": 0.4, "normal to the ab plane": 0.6}, "electron_density_of_states_mass_mₑ": 1.2, "effective_density_of_conduction_states_at_300_K_per_cm3": 3.4e+19, "conduction_bottom_at": "zone-boundary point k = (0.5, 0.5, −0.5)", "distance_to_the_next_conduction_band_eV": 0.3, "hole_mass_mₑ": 0.53, "hole_masses_by_direction_mₑ": {"along a": 0.38, "along b": 0.38, "normal to the ab plane": 2.2}, "hole_density_of_states_mass_mₑ": 1.0, "effective_density_of_valence_states_at_300_K_per_cm3": 2.7e+19, "valence_top_at": "Γ", "distance_to_the_next_valence_band_eV": 0.0}, "structure": {"cell": {"a": 7.656, "b": 13.263, "c": 7.854, "beta": 108.97}, "sites": [["Na", "2a", 0, 0, 0], ["Na", "4g", 0, 0.3356, 0], ["Pm", "2d", 0, 0.5, 0.5], ["Dy", "4h", 0, 0.167, 0.5], ["Te", "4i", 0.2394, 0, 0.7371], ["Te", "8j", 0.249, 0.3303, 0.7374]], "relaxed_in": "r²SCAN+rVV10", "starting_structure": "a calculated one from the Alexandria database"}, "ground_state": {"method": "r²SCAN+rVV10", "program": "our DFT code", "energy_above_hull_meV_per_atom": 1, "magnetic_order_without_4f_moments": "none"}, "notes_on_the_results": {"notes": ["Two bands meet at the valence top, to within 5 meV.", "The remaining notes are on the crystal's structure and ground state.", "The ground state's band edges weren't searched for again with spin–orbit coupling, so its gap with that may be too wide."]}, "run_times": {"this_property": ["Our DFT code, r²SCAN+rVV10 single point with band energies, 6 runs (12 atoms, 3×3×3 k-mesh): from 16 s (bands at 53 k-points) to 29 s (bands at 320 k-points) on 16 vCPUs (Intel Xeon), summing to 2.3 min.", "BoltzTraP2, band interpolation and Boltzmann transport (12 atoms, 6 bands, 756 irreducible k-points): 35 s on 4 vCPUs (AMD EPYC).", "Together these used 39 vCPU-minutes."]}}